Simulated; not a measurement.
{"formula": "HfTi5C5", "space_group": "C2/m", "property": "electric field gradients and quadrupole couplings", "method": {"name": "r²SCAN", "program": "dft", "known_error": "In our tests on 74 crystals, 83 quadrupole couplings of various elements lay typically 10% from the measured ones, and within 25% four times in five, though small ones can be far off."}, "notes": ["The gradients are for atoms at rest. Vzz is the tensor's principal value of largest size. A coupling is the size of eQVzz/h, for the isotope's tabulated quadrupole moment Q (Stone, IAEA, INDC(NDS)-0833, 2021). A site's number counts its element's sites in the structure's order.", "Spin–orbit coupling is left out, which can move the gradients at and beside Hf. In our tests it moved some heavy elements' by next to nothing, and Bi's in Bi₂Se₃ by over half."], "caution": "Some of these results are doubtful; see the notes after them.", "structure": {"cell": {"a": 9.813, "b": 4.397, "c": 6.217, "beta": 108.45}, "sites": [["Hf", "2a", 0, 0, 0], ["Ti", "2c", 0, 0, 0.5], ["Ti", "4i", 0.3226, 0, 0.6693], ["Ti", "4i", 0.3287, 0, 0.1532], ["C", "2b", 0, 0.5, 0], ["C", "4i", 0.1696, 0, 0.8277], ["C", "4i", 0.1704, 0, 0.3435]], "relaxed_in": "r²SCAN", "starting_structure": "a calculated one from the Alexandria database"}, "values": {"sites": {"Hf": {"Vzz_1e21_V_per_m2": -7.36, "asymmetry": 0.49, "isotope": "177Hf", "quadrupole_coupling_size_MHz": 600, "highest_NQR_line_MHz": 125}, "Ti1": {"Vzz_1e21_V_per_m2": 10.1, "asymmetry": 0.03, "Vzz_axis": "along b", "isotope": "49Ti", "quadrupole_coupling_size_MHz": 60.1, "highest_NQR_line_MHz": 12.9}, "Ti2": {"Vzz_1e21_V_per_m2": 2.67, "asymmetry": 1.0, "isotope": "49Ti", "quadrupole_coupling_size_MHz": 16.0, "highest_NQR_line_MHz": 3.05}, "Ti3": {"Vzz_1e21_V_per_m2": 3.43, "asymmetry": 0.36, "Vzz_axis": "towards a neighbouring C", "isotope": "49Ti", "quadrupole_coupling_size_MHz": 20.5, "highest_NQR_line_MHz": 4.33}, "C1": {"Vzz_1e21_V_per_m2": 0.77, "asymmetry": 0.75}, "C2": {"Vzz_1e21_V_per_m2": -0.79, "asymmetry": 0.75}, "C3": {"Vzz_1e21_V_per_m2": -0.63, "asymmetry": 0.16}}}, "ground_state": {"method": "r²SCAN", "program": "dft", "energy_above_hull_meV_per_atom": 75, "magnetic_order": "none"}, "notes_on_the_results": {"notes": ["At Hf, C1, C2 and C3, a coarser mesh of k-points may change the gradient by up to a quarter, or by 0.04 × 10²¹ V/m² where it is small.", "Where the asymmetry is near 1, Vzz's sign and axis say little."]}, "run_times": {"this_property": ["r²SCAN single point with electric field gradients, 2 runs (11 atoms): 17 s (1,600 k-points) and 20 s (810 k-points) on 16 vCPUs (AMD EPYC)."]}}